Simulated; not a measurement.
{"formula": "ZnScMo3O8", "space_group": "Cc", "property": "relaxed structure and formation energy", "method": {"name": "r²SCAN+U (U = 2.7 eV on Mo)", "program": "our DFT code", "known_error": "On oxides and halides with a U in our tests, it missed measured formation enthalpies by 0.03 eV per atom and volumes by 1% on average. Its competing phases and elements may have used one too. Put on one zero, their energies agreed within 0.13 meV per atom in nine of ten, but about one magnetic run in fifty ended in another state."}, "notes": ["DFT took every step of the relaxation. No distortion of lower symmetry was looked for, except any that an order of spins or orbitals brings, so the crystal may be unstable against one.", "The hull is built from a list of measured and predicted phases of these elements, in the same method. Most of those were relaxed by a learned potential and then loosely by DFT, which in a few left the potential's cell as it was.", "The energies of the metals with a U, and of O₂, F₂ and Cl₂, each have a shift that is fitted to measured formation enthalpies.", "A label such as Mo1 counts that element's sites, in the structure's order.", "In r²SCAN+U, our DFT code puts Mo₂O₃, of which our lists have no measured sample, 0.2 eV per Mo below a mixture of Mo and MoO₂, with the metal at its fitted energy. VASP, whose U acts on other orbitals, puts it 0.1 eV above. So the energy of a reaction in which trivalent Mo changes its valence is unsure by a few tenths of an eV per Mo, which can bear on the energy above the hull.", "Its gap is called direct or indirect in the zone of the magnetic cell, which is twice as large as the crystal's primitive cell and folds its bands.", "The gap in r²SCAN+U may be too narrow, but a U on Mo or W can also open a gap in a crystal that is really a metal.", "r²SCAN+U can choose the wrong magnetic order, or give one to a crystal that really has none.", "With a U, an order of the d orbitals can distort a crystal far more than it really does."], "caution": "Some of these results are doubtful; see the notes after them.", "values": {"formation_energy_eV_per_atom": -2.281, "energy_above_hull_meV_per_atom": 63, "band_gap_eV": 1.37, "gap_is_direct": false, "least_direct_gap_eV": 1.5, "density_g_per_cm3": 5.54, "volume_Å3_per_atom": 12.13, "magnetic_order": "antiferromagnetic", "kind_of_order_is_decided_in_this_method": false, "net_moment_μB_per_formula_unit": 0.0, "dimensions_of_bonding": 3, "is_polar": true, "nearest_neighbours_Å": {"Mo–O": 1.95, "Zn–O": 1.96, "Sc–O": 2.06}, "neighbours": {"Zn": "4 O at 1.96 to 2.03 Å [ZnO₄ tetrahedron, angles 100 to 118°]", "Sc": "6 O at 2.06 to 2.20 Å [ScO₆ octahedron, angles 76 to 96°]", "Mo1 and Mo3": "6 O at 1.95 to 2.13 Å [MoO₆ octahedron, angles 80 to 104°]", "Mo2": "6 O at 2.08 to 2.15 Å [MoO₆ octahedron, angles 80 to 98°]", "O1, O3 and O4": "2 Mo at 1.95 to 2.12 Å and 1 Sc at 2.06 to 2.12 Å", "O2, O5 and O6": "1 Zn at 1.98 to 2.03 Å, 2 Mo at 2.09 to 2.15 Å and 1 Sc at 2.14 to 2.20 Å", "O7": "1 Zn at 1.96 Å and 3 Mo (1 at 2.12, 1 at 2.13 and 1 at 2.14 Å)", "O8": "3 Mo (1 at 2.05, 1 at 2.06 and 1 at 2.08 Å)"}, "shortest_distances_of_other_pairs_Å": {"Mo–Mo": 2.96, "Sc–Mo": 3.19, "Zn–Mo": 3.5, "Zn–Sc": 3.64}, "lowest_mixture_of_other_formulas": [{"formula": "MoO2", "space_group": "P4_2/mnm", "share_of_atoms": 0.462, "formation_energy_eV_per_atom": -2.052, "structure_is_from": "the Materials Project"}, {"formula": "ZnMo2O4", "space_group": "Fd-3m", "share_of_atoms": 0.269, "formation_energy_eV_per_atom": -1.88, "structure_is_from": "the Materials Project"}, {"formula": "Sc2O3", "space_group": "Ia-3", "share_of_atoms": 0.192, "formation_energy_eV_per_atom": -3.946, "structure_is_from": "the Materials Project"}, {"formula": "ZnO", "space_group": "P6_3mc", "share_of_atoms": 0.077, "formation_energy_eV_per_atom": -1.71, "structure_is_from": "the Materials Project"}], "energy_above_that_mixture_meV_per_atom": 63}, "structure": {"cell": {"a": 6.078, "b": 10.665, "c": 9.732, "beta": 90.52}, "sites": [["Zn", "4a", 0, 0.165, 0], ["Sc", "4a", 0.0054, 0.1682, 0.6017], ["Mo", "4a", 0.2354, 0.4203, 0.8175], ["Mo", "4a", 0.2381, 0.0865, 0.3234], ["Mo", "4a", 0.4983, 0.1624, 0.8185], ["O", "4a", 0.0055, 0.3304, 0.7179], ["O", "4a", 0.2202, 0.2489, 0.4521], ["O", "4a", 0.2516, 0.0876, 0.7195], ["O", "4a", 0.2538, 0.4144, 0.2208], ["O", "4a", 0.2745, 0.26, 0.9446], ["O", "4a", 0.4829, 0.484, 0.9534], ["O", "4a", 0.4837, 0.3296, 0.7009], ["O", "4a", 0.4905, 0.0005, 0.9324]], "relaxed_in": "r²SCAN+U (U = 2.7 eV on Mo)", "before_relaxation": {"source": "a calculated one from the Materials Project", "space_group": "P6_3mc", "cell": {"a": 6.318, "c": 9.619}, "sites": [["Zn", "2b", "1/3", "2/3", 0], ["Sc", "2b", "1/3", "2/3", 0.3882], ["Mo", "6c", 0.1645, 0.8355, 0.6745], ["O", "2a", 0, 0, 0.065], ["O", "2b", "1/3", "2/3", 0.791], ["O", "6c", 0.17, 0.83, 0.2726], ["O", "6c", 0.4822, 0.5178, 0.5437]]}}, "notes_on_the_results": {"notes": ["The crystal's relaxation began in space group P6_3mc with 26 atoms in the primitive cell, and didn't keep that symmetry.", "Through its 4 O, Zn shares corners with 3 Sc and 9 Mo. Through its 6 O, Sc shares edges with 3 Mo, and corners with 3 Zn and 6 Mo. Through its 6 O, each Mo shares edges with 1 Sc and 4 Mo, and corners with 3 Zn and 2 Sc.", "Started from a learned potential's guess instead, DFT ends with 8 of the 52 atoms over 0.15 Å from the places that are given, by up to 0.17 Å for O, in a cell that is strained by up to 2%. That is 55 meV lower for all 52 atoms together, though on another k-mesh.", "The formation energy is relative to hcp Zn, hcp Sc (ferromagnetic in r²SCAN, unlike the real metal; the moments lower that metal by about 40 meV per Sc atom), Mo's fitted energy and O₂'s fitted energy.", "No other structure of this formula was found to lie lower.", "The magnetic order is undecided, since the lowest states are too close to rank with confidence.", "Against the structure on which the magnetic orders were first compared, the lowest one's relaxation strains the crystal by up to 2.9% and shifts atoms by up to 0.06 Å.", "Occupations of the d shells' natural orbitals, out of 1 for each spin, with U = 2.7 eV on Mo: Mo1, majority 0.97, 0.96, 0.37, 0.34, 0.28 and minority 0.33, 0.32, 0.22, 0.18, 0.16; Mo3, majority 0.97 × 2, 0.37, 0.34, 0.30 and minority 0.33, 0.31, 0.21, 0.18, 0.15; Mo2, majority 0.98, 0.96 × 2, 0.31, 0.30 and minority 0.27, 0.26, 0.12 × 2, 0.11.", "The electrons with a U may settle in several states, and this is the lowest that a search found in this cell. The orbitals with a U have less symmetry than the starting structure, and the atoms were free to follow.", "A U works against bonds between atoms of Mo or W, and favours moments in their place. In our tests the U stretched the Mo–Mo pairs of four halides 0.6 to 0.7 Å beyond their measured lengths, which r²SCAN alone missed by 0.2 to 0.3. It stretched two other crystals' by 0.2, and left several as they were. In this crystal, atoms of Mo or W have moments, and their polyhedra share edges or faces. Not all such neighbours really bond. But if these do, their moments, their couplings and the gap may be false, and a form with shorter bonds may be more stable. An oxide may also seem much more stable than it is: of 36 with such moments, the U lowered the energy above the hull in 28, and by over 100 meV per atom in 11."]}, "run_times": {"relaxation_and_ground_state": ["Our DFT code, r²SCAN+U single point, 16 runs (26 atoms): from 20 s (32 k-points, light settings) to 2.0 min (48 k-points, spin-polarised) on 4 vCPUs, summing to 15 min.", "Our DFT code, r²SCAN+U single point, 59 runs (spin-polarised): from 12 s (26 atoms, 32 k-points, light settings) to 2.3 min (52 atoms, 60 k-points) on 16 vCPUs (AMD EPYC), summing to 30 min.", "Our DFT code, r²SCAN+U search for the lowest filling of the orbitals, 6 runs (spin-polarised, light settings): from 2.0 min (52 atoms, 4 k-points) to 17 min (26 atoms, 18 k-points) on 4 vCPUs, summing to 48 min.", "Our DFT code, r²SCAN+U relaxation, 13 runs (spin-polarised): from 41 s (26 atoms, 30 k-points, 9 steps) to 3.2 min (26 atoms, 75 k-points, 15 steps) on 16 vCPUs (AMD EPYC), summing to 18 min.", "Our DFT code, r²SCAN+U single point, 3 runs (26 atoms, 48 k-points, spin-polarised): 47 to 56 s each on 4 vCPUs (AMD EPYC), summing to 2.5 min.", "Our DFT code, r²SCAN+U single point with band energies, 2 runs (52 atoms, 60 k-points, spin-polarised): 2.2 min (bands at 29 k-points) and 2.7 min (bands at 69 k-points) on 16 vCPUs (AMD EPYC).", "Together these used 18 vCPU-hours."]}}